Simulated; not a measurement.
{"formula": "RbNa2Hg2Br7", "space_group": "Imm2", "property": "Bader charges", "method": {"name": "r²SCAN+rVV10, with Bader's analysis of the density", "program": "our DFT code", "known_error": "In our tests on over 100 crystals, our DFT code's and VASP's mean charges of an element differed by 0.01 e in the median, and by about 0.3 e at most, in perchlorates, where our DFT code's match a calculation with all the electrons."}, "notes": ["Sites are numbered by element in the order of the structure's list, and are given only where an element's atoms differ by 0.05 e or more.", "A Bader charge is not an oxidation state: in a salt it's usually smaller, and in an alloy it also counts how the atoms share the space.", "Our own script averages the atoms' charges, and gives any maximum of the density on a bond between two like atoms of a non-metal or metalloid to those atoms.", "The values leave out spin–orbit coupling.", "The remaining notes are on the crystal's structure and ground state.", "The gap of a halide in r²SCAN+rVV10 is typically 25 to 35% too narrow, by our tests."], "caution": "The crystal's structure or ground state is in some doubt; see the notes after the results.", "values": {"mean_charges_e": {"Rb": 0.89, "Na": 0.87, "Hg": 0.73, "Br": -0.58}, "charges_of_unlike_sites_e": {"Br1": -0.41, "Br2": -0.62, "Br3": -0.63, "Br4": -0.58}, "mean_basin_volumes_Å3": {"Rb": 31.5, "Na": 9.4, "Hg": 22.4, "Br": 38.8}}, "structure": {"cell": {"a": 5.776, "b": 20.943, "c": 6.097}, "sites": [["Rb", "2a", 0, 0, 0], ["Na", "4d", 0, 0.2482, 0.4595], ["Hg", "4d", 0, 0.3822, 0.0323], ["Br", "2b", 0, 0.5, 0.8683], ["Br", "4d", 0, 0.1113, 0.4793], ["Br", "4d", 0, 0.2555, 0.9564], ["Br", "4d", 0, 0.3857, 0.4666]], "relaxed_in": "r²SCAN+rVV10", "starting_structure": "a calculated one from the Alexandria database"}, "ground_state": {"method": "r²SCAN+rVV10", "program": "our DFT code", "energy_above_hull_meV_per_atom": 45, "magnetic_order": "none"}, "notes_on_the_results": {"notes": ["The remaining notes are on the crystal's structure and ground state.", "The crystal's relaxation moved far from the starting structure."]}, "run_times": {"this_property": ["Our DFT code, r²SCAN+rVV10 single point with Bader charges (12 atoms, 144 k-points): 93 s on 4 vCPUs (Intel Xeon)."]}}